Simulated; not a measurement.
{"formula": "Ti2VO5", "space_group": "Cmcm", "property": "band gap", "method": {"name": "HSE06, without phonons or spin–orbit coupling", "program": "dft", "known_error": "In our tests HSE06 and r²SCAN disagreed on which magnets are half-metals, as on Co₂MnSi and Co₂FeSi, and we have no test of one spin's gap against measurement."}, "notes": ["HSE06 exaggerates a metal's splitting of the spins, and can make a half-metal of one that really has no such gap, or no moments.", "The calculation keeps the crystal's symmetry, so it could miss a gap that needs orbitals or charges to order, or atoms to pair.", "The remaining notes are on the crystal's structure and ground state.", "r²SCAN+U can choose the wrong magnetic order, or give one to a crystal that really has none."], "caution": "The crystal's structure or ground state is in some doubt; see the notes after the results.", "values": {"band_gap_eV": 0.0, "gap_of_one_spin_eV": 5.43, "sizes_of_the_largest_moments_within_atomic_spheres_μB": {"V": 1.77, "Ti": 0.25}}, "structure": {"cell": {"a": 3.768, "b": 9.808, "c": 10.038}, "sites": [["Ti", "8f", 0, 0.135, 0.0634], ["V", "4c", 0, 0.808, 0.25], ["O", "4c", 0, 0.2272, 0.25], ["O", "8f", 0, 0.0463, 0.6134], ["O", "8f", 0, 0.3109, 0.5681]], "relaxed_in": "r²SCAN+U (U = 1.4 eV on Ti and 1 eV on V)", "starting_structure": "a calculated one from the Open Quantum Materials Database"}, "ground_state": {"method": "r²SCAN+U", "program": "dft", "energy_above_hull_meV_per_atom": 32, "band_gap_eV": 0.0, "magnetic_order": "ferromagnetic"}, "notes_on_the_results": {"notes": ["The valence and conduction bands overlap, by at least 0.03 eV.", "It is a half-metal in HSE06: the minority spin has a gap of 5.43 eV, with the Fermi level about 4.5 eV above the gap's lower edge.", "In r²SCAN+U it is a half-metal too.", "The remaining notes are on the crystal's structure and ground state.", "Another structure of this formula, one built by analogy in space group C2/c, lies 20 meV per atom below the crystal.", "The crystal comes out as a metal with its U, which suits insulators: a U favours moments, and an order of charges or orbitals that would open a gap can be missed."]}, "run_times": {"this_property": ["HSE06 single point with band energies, 2 runs (16 atoms, 96 k-points, bands at 10 k-points, spin-polarised): 73 s to 1.9 min each on 16 vCPUs (AMD EPYC).", "PBEsol+U single point, 2 runs (16 atoms, 12 k-points, spin-polarised): 9 to 13 s each on 4 vCPUs (AMD EPYC).", "PBEsol+U search for the lowest filling of the orbitals (16 atoms, 12 k-points, spin-polarised, light settings): 2.1 min on 4 vCPUs (AMD EPYC).", "Together these used 60 vCPU-minutes."]}}